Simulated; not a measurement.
{"formula": "Rb2PdP2", "space_group": "Cmcm", "property": "effective masses", "method": {"name": "r²SCAN+rVV10 without spin–orbit coupling or phonons, as the bare bands' conductivity masses, averaged over each edge's carriers at 300 K", "program": "The DFT code and BoltzTraP2 26.3.1", "known_error": "In our tests against HSE06 with spin–orbit coupling, r²SCAN's mean masses were 8% off for the electrons of 12 semiconductors and 13% off for the holes of nine, which were mostly too light."}, "notes": ["A carrier's mass is the harmonic mean over directions.", "The distance to the next band is the least at one k-point, among the states within 0.1 eV of the edge.", "Values are capped at 50 mₑ. A heavier mass is only rough, and the interpolation's noise can make it far too light.", "Coordinates of k are in the reciprocal axes of the conventional cell.", "The remaining notes are on the crystal's structure and ground state.", "The gap in r²SCAN+rVV10 is typically 20 to 30% too narrow, by our tests."], "caution": "Some of these results are doubtful; see the notes after them.", "structure": {"cell": {"a": 6.526, "b": 14.4, "c": 5.987}, "sites": [["Rb", "4c", 0, 0.2113, 0.25], ["Rb", "4c", 0, 0.5826, 0.25], ["Pd", "4a", 0, 0, 0], ["P", "8g", 0.1662, 0.8929, 0.25]], "relaxed_in": "r²SCAN+rVV10", "starting_structure": "a calculated one from the Materials Project"}, "values": {"electron_mass_mₑ": 1.2, "electron_masses_by_direction_mₑ": {"along a": 0.64, "along c": 1.6, "along b": 2.8}, "electron_density_of_states_mass_mₑ": 3.1, "effective_density_of_conduction_states_at_300_K_per_cm3": 1.4e+20, "conduction_bottom_at": "near k = (0.58, 0, 0.33)", "distance_to_the_next_conduction_band_eV": 0.12, "hole_mass_mₑ": 0.86, "hole_masses_by_direction_mₑ": {"along c": 0.29, "along a": 32, "along b": "over 50"}, "hole_density_of_states_mass_mₑ": 4.3, "effective_density_of_valence_states_at_300_K_per_cm3": 2.2e+20, "valence_top_at": "Γ", "distance_to_the_next_valence_band_eV": 0.4}, "ground_state": {"method": "r²SCAN+rVV10", "program": "dft", "energy_above_hull_meV_per_atom": 0, "magnetic_order": "none"}, "notes_on_the_results": {"notes": ["Holes, whose edge lies at Γ: 0.29 mₑ along c, 32.1 along a and 340 along b, with a harmonic mean of 0.86. Their density-of-states mass, with all bands and valleys, is 4.27 mₑ. At the edge's own wavevector, the next band lies 0.51 eV lower. Among the states within 0.1 eV of the edge, that vertical distance falls to about 0.40 eV.", "HSE06 puts the valence top at zone-boundary point k = (0, 1, 0.5), so the holes' masses may differ from these."]}, "run_times": {"this_property": ["r²SCAN+rVV10 single point with band energies, 2 runs (10 atoms, 36 k-points): 7 s (bands at 1 k-point) and 13 s (bands at 42 k-points) on 4 vCPUs (AMD EPYC).", "r²SCAN+rVV10 single point with band energies, 5 runs (10 atoms, 36 k-points): from 9 s (bands at 265 k-points) to 13 s (bands at 320 k-points) on 16 vCPUs (AMD EPYC), summing to 53 s.", "BoltzTraP2, band interpolation and Boltzmann transport (10 atoms, 5 bands, 769 irreducible k-points): 17 s on 4 vCPUs (Intel Xeon).", "Together these used 17 vCPU-minutes."]}}